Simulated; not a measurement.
{"formula": "ThRh3", "space_group": "Pm-3m", "property": "relaxed structure and ground state", "method": {"name": "r²SCAN+D4", "program": "dft", "in_general": "The crystal is relaxed with density functional theory in a plane-wave PAW code, using r²SCAN+D4, with spin. That is r²SCAN, a meta-GGA functional, with the D4 correction for dispersion forces. DFT starts from a learned potential's guess (PET-MAD or PET-OMat) where that lies near the starting structure, and from the starting structure too where the guess goes far. A few collinear magnetic orders are tried wherever a moment survives, and the relaxation keeps the starting symmetry unless such an order lowers it. All this is at 0 K, for perfectly ordered crystals, without zero-point energy, spin–orbit coupling or a Hubbard U. D4 adds an attraction between pairs of atoms, whose strength goes by their elements, their numbers of neighbours and their estimated charges, and a term for triples. For many elements the pairs' strength can change abruptly with the number of neighbours, which put steps of up to 40 meV per atom in the energies of their measured crystals as we scaled the cells. Such steps turned up with Be, Na, Mg, K, Ca, Cr, Mn, Fe, Co, Ni, Rb, Sr, Tc, Ru, Pd, In, Sn, Cs, Ba, Eu, Re, Os, Tl and Pb, though seldom with some of them. Smaller ones, of up to about 7 meV per atom, also turned up with some of the other elements, most often Mo and W."}, "notes": ["Thorium has no stable isotope, so this crystal is radioactive."], "values": {"volume_Å3_per_atom": 17.08, "density_g_per_cm3": 13.14, "formation_energy_eV_per_atom": -0.729, "band_gap_eV": 0.0, "magnetic_order": "none"}, "structure": {"cell": {"a": 4.088}, "sites": [["Th", "1a", 0, 0, 0], ["Rh", "3c", 0, 0.5, 0.5]], "relaxed_in": "r²SCAN+D4", "starting_structure": "a measured one from the Crystallography Open Database", "before_relaxation": {"space_group": "Pm-3m", "cell": {"a": 4.146}, "sites": [["Th", "1a", 0, 0, 0], ["Rh", "3c", 0, 0.5, 0.5]]}}, "measured": ["Measured at an unlisted temperature: a = 4.146 Å (Murabayashi and Kleykamp, Journal of the Less-Common Metals 39, 235, 1975; COD 1522560). The relaxed volume is 4.1% smaller."], "notes_on_the_results": {"notes": ["Relaxed ThRh₃: space group Pm-3m, 4 atoms in the primitive cell, 17.08 Å³ per atom, 13.14 g/cm³", "Neighbours: Th has 12 Rh at 2.89 Å [cuboctahedron]. Rh has 4 Th at 2.89 Å and 8 Rh at 2.89 Å [cuboctahedron].", "Formation energy: −0.729 eV per atom, from fcc Th (space group Fm-3m) and fcc Rh (space group Fm-3m).", "Magnetism: no moments. No lower state came from starting with parallel spins. The first, coarse run had moments, which died in the relaxation.", "Band gap (r²SCAN+D4): none, so it is a metal. The density of states at the Fermi level, averaged over about 0.1 eV, is 0.76 per eV per atom."]}, "run_times": {"this_calculation": ["r²SCAN+D4 single point, 4 runs (4 atoms): from 5 s (128 k-points, spin-polarised) to 6 s (500 k-points, spin-polarised, light settings) on 4 vCPUs (AMD EPYC), summing to 21 s.", "r²SCAN+D4 relaxation, 3 runs (4 atoms): from 7 s (9×9×9 k-mesh, spin-polarised, 4 steps) to 17 s (3,456 k-points, 4 steps) on 4 vCPUs (AMD EPYC), summing to 38 s.", "r²SCAN+D4 single point with band energies (4 atoms, 686 k-points, bands at 140 k-points): 5 s on 4 vCPUs (AMD EPYC).", "Together these used 4.3 vCPU-minutes."]}}